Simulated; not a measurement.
{"formula": "Li2O", "space_group": "Fm-3m", "property": "point defect", "of": {"defect": "interstitial Cu"}, "method": {"name": "DD-RSH-CAM supercell at one k-point, with the atoms held where r²SCAN left them after a search in PBEsol, and corrected for its size", "program": "VASP 6.6.1, with our DFT code for the band gap and the permittivities, and pydefect 0.10.1 for the correction", "known_error": "This sort of defect wasn't checked systematically, but donors' levels deeper than 0.1 eV were 0.4 eV from measured ones on average, and anion vacancies' 0.2 eV."}, "notes": ["Each charge's spin was chosen in PBEsol, at a k-point that splits degenerate levels, so a higher one may be the true one. Only the nearest neighbours are listed, so longer bonds may be left out.", "In our tests on nine oxides of Zn, Cd or main-group metals, DD-RSH-CAM's gap was always wider than the measured one, by 0.7 eV on average. So this gap may be too wide, and levels may lie nearer one edge or both than is given.", "The remaining notes are on the crystal's structure and ground state.", "The gap in r²SCAN is typically 20 to 30% too narrow, by our tests."], "caution": "Some of these results are doubtful; see the notes after them.", "values": {"host_band_gap_eV": 9.12, "stable_charges": [2, 1, 0, -1], "further_charges_may_be_stable": true, "transition_levels": [{"charges": "+2/+1", "above_valence_band_eV": 3.82, "below_conduction_band_eV": 5.29}, {"charges": "+1/0", "above_valence_band_eV": 7.88, "below_conduction_band_eV": 1.24}, {"charges": "0/-1", "above_valence_band_eV": 8.33, "below_conduction_band_eV": 0.79}]}, "structure": {"cell": {"a": 4.573}, "sites": [["Li", "8c", 0.25, 0.25, 0.25], ["O", "4a", 0, 0, 0]], "relaxed_in": "r²SCAN", "starting_structure": "a measured one from the Crystallography Open Database"}, "ground_state": {"method": "r²SCAN", "program": "our DFT code", "energy_above_hull_meV_per_atom": 0, "magnetic_order": "none"}, "notes_on_the_results": {"notes": ["Charges from +3 to −1 were calculated, in a supercell of 81 atoms whose images lie 9.7 Å apart. There, at one mean-value k-point, away from Γ, VASP relaxed 20 defect structures with PBEsol, and then, with r²SCAN, the best at each charge that the defect held. A relaxation stops, often at its first step in the second functional, once it is predicted to gain under 4 meV more in the first or 8 meV in the second, and that gain is counted. One that runs out of steps may have up to 50 meV left. The size correction (after Kumagai and Oba) uses a static permittivity of 7.0.", "VASP then ran DD-RSH-CAM on ten of the defect's structures and on the perfect cell, with the atoms held. Those are the states that were stable in r²SCAN or might become so, and the hybrid hasn't tested any other charge. The valence-band top is the perfect cell's highest level, moved by r²SCAN's step from its k-point to the true top, and the gap of 9.1 eV is DD-RSH-CAM's by our DFT code. DD-RSH-CAM's share of exact exchange falls from 100% at short range to 37% at long range, which is the inverse of the crystal's electronic permittivity, and is half way between at 0.4 Å.", "As the Fermi level rises through the gap, the defect's charge goes from +2 to +1, then 0, then −1. (+2/+1) lies 3.82 eV above the valence-band top and 5.29 eV below the conduction-band bottom. (+1/0) lies 7.88 eV above the valence-band top and 1.24 eV below the conduction-band bottom. (0/−1) lies 8.33 eV above the valence-band top and 0.79 eV below the conduction-band bottom.", "At a charge of +1, it has 4 O at 1.94 to 2.10 Å and 4 Li at 2.27 Å, and one Li atom has moved 2.1 Å away from it. At a charge of 0, with one unpaired electron and 70% of the atoms' spin on one Cu and four O, it has 4 O at 2.05 to 2.28 Å and 7 Li at 2.26 to 2.35 Å, and one Li atom has moved 2.2 Å away from it. At a charge of +2, with one unpaired electron and 88% of the atoms' spin on one Cu, it has 4 O at 1.88 to 2.20 Å, and one Li atom has moved 2.1 Å away from it. At a charge of −1, it has 8 Li at 2.10 to 2.13 Å and 4 O at 2.52 to 2.56 Å.", "At a charge of +3, DD-RSH-CAM leaves a force of 1.1 eV/Å, net of any in the perfect cell, on an atom of a localised state that misses being stable by 0.17 eV, so that state might gain up to some tenths of an eV by relaxing. With self-interaction taken out, the study in r²SCAN traps an electron 1.72 eV from the conduction-band bottom, at a charge of 0. Methods can differ by half an eV or more on such a carrier, even on one structure.", "Where this defect's charge is +3, +2 or +1, an atom has left its site, or a carrier lies some way off, so the defect has no clear centre. The size correction's point charge is then put at whichever of several places, among the defect's parts, makes the correction largest. One point charge describes so extended a defect only roughly, so those energies and their levels are less sure.", "Where Cu has a partly filled d or f shell, its levels are less sure, since its structures and spins are r²SCAN's, and a hybrid too can misplace such a shell. At charges of +3, +1 and −1, six of the structures began with this Cu exchanged with a nearby Li. Low-lying results were relaxed at neighbouring charges too. The promising ones were relaxed with r²SCAN too, and were to count only where they lay over 0.05 eV below the best other structure. In VASP's runs with r²SCAN, those led to a lower structure than the rest of the search did, by 0.18 eV at +3, 0.44 eV at +2, 0.65 eV at +1 and 0.49 eV at 0. At +3, +2, 0 and −1 the hybrid was run both on the best of those structures and on the best other one, and took the lower by its own energies. At +3, +2, +1 and 0 this Cu has taken the place of one Li, and lies 0.13 to 0.25 Å from that site. So the defect is there really Cu on Li's site, with an interstitial Li 2.28 to 2.37 Å away. At +2 that Li has 7 Li at 2.01 to 2.22 Å, 6 O at 2.09 to 2.30 Å and 1 Cu at 2.34 Å. No barrier between the forms was calculated, so a higher one may persist, with other levels. Not every stable charge has that form, and a level between two forms holds only in equilibrium, since the atoms have to change places. The distortions that might trap a carrier at +1 were sought only on the Cu and the atoms nearest it, which needn't include the displaced Li. Once this Cu has the site of one Li, and that atom lies about 3.2 Å away or more, the two are taken as separate defects, and aren't counted here. Those may together cost less.", "No starting structure put a second electron into the first one's distortion, so a state with two may lie lower than any here, which would deepen its level or add one."]}, "run_times": {"this_property": ["Our DFT code, r²SCAN DFPT permittivity and Born charges with their ground state (3 atoms, 7×7×7 k-mesh): 1 s on 4 vCPUs (AMD EPYC).", "Our DFT code, RPA@r²SCAN dielectric matrix at one q-point with its ground state (3 atoms, 16 k-points, 215 empty bands, 150 eV screening cutoff): 3 s on 4 vCPUs (Intel Xeon).", "Our DFT code, DD-RSH-CAM single point (3 atoms, 6×6×6 k-mesh): 7 s on 16 vCPUs (Intel Xeon).", "Our DFT code, DD-RSH-CAM's screened stand-in single point with band energies (3 atoms, 6×6×6 k-mesh, bands at 1 k-point): 3 s on 16 vCPUs (Intel Xeon).", "Our DFT code, r²SCAN single point (3 atoms, 7×7×7 k-mesh): 1 s on 4 vCPUs (AMD EPYC).", "Our DFT code, HSE06 single point with band energies (3 atoms, 6×6×6 k-mesh, bands at 1 k-point): 3 s on 16 vCPUs (Intel Xeon).", "Our DFT code, r²SCAN single point with band energies (3 atoms, 9×9×9 k-mesh, bands at 4 k-points): 1 s on 4 vCPUs (AMD EPYC).", "Our DFT code, r²SCAN DFPT Γ-point phonons, permittivity and Born charges with their ground state (3 atoms, 7×7×7 k-mesh): 3 s on 4 vCPUs (AMD EPYC).", "pydefect, finite-size charge corrections, 39 runs: 2 to 6 s each on 4 vCPUs, summing to 1.9 min.", "Its runs, timed or not, include those on the perfect crystal, and the semilocal search for the defect's structures."]}}